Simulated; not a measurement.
{"formula": "Ge", "space_group": "P6_3/mmc", "property": "point defect", "of": {"defect": "Ge vacancy", "site": ["Ge", "4e", 0, 0, 0.0932]}, "method": {"name": "DD-RSH-CAM supercell at one k-point, with the atoms held where r²SCAN left them after a search in PBEsol, and corrected for its size", "program": "VASP 6.6.1, with our DFT code for the band gap and the permittivities, and pydefect 0.10.1 for the correction", "known_error": "This sort of defect wasn't checked systematically, but donors' levels deeper than 0.1 eV were 0.4 eV from measured ones on average, and anion vacancies' 0.2 eV."}, "notes": ["Those differ slightly, which adds to the error of any difference between the runs, and can by itself fail a check.", "In silicon so small a cell misses the pairing of the vacancy's bonds, so +1 comes out stable, which it isn't, and in r²SCAN the levels were 0.4 eV off.", "VASP then ran DD-RSH-CAM on four of the defect's structures and on the perfect cell, with the atoms held. Those are the states that were stable in r²SCAN or might become so, and the hybrid hasn't tested any other charge. The valence-band top is the perfect cell's highest level, moved by r²SCAN's step from its k-point to the true top, and the gap of 0.5 eV is DD-RSH-CAM's by our DFT code. DD-RSH-CAM's share of exact exchange falls from 100% at short range to 6% at long range, which is the inverse of the crystal's electronic permittivity, and is half way between at 0.4 Å."], "caution": "Some of these results are doubtful; see the notes after them.", "values": {"host_band_gap_eV": 0.51, "stable_charges": null, "transition_levels": [{"charges": "0/-2", "above_valence_band_eV": null, "below_conduction_band_eV": null}]}, "structure": {"cell": {"a": 4.004, "c": 13.144}, "sites": [["Ge", "4e", 0, 0, 0.0932], ["Ge", "4f", "1/3", "2/3", 0.1559]], "relaxed_in": "r²SCAN", "starting_structure": "a calculated one from the Materials Project"}, "ground_state": {"method": "r²SCAN", "program": "our DFT code", "energy_above_hull_meV_per_atom": 8, "magnetic_order": "none"}, "notes_on_the_results": {"notes": ["Charges from +2 to −4 were calculated, in a supercell of 56 atoms whose images lie 10.6 Å apart. There, at one mean-value k-point, away from Γ, VASP relaxed 21 defect structures with PBEsol, and then, with r²SCAN, the best at each charge that the defect held. A relaxation stops, often at its first step in the second functional, once it is predicted to gain under 4 meV more in the first or 8 meV in the second, and that gain is counted. One that runs out of steps may have up to 50 meV left. The size correction (after Kumagai and Oba) uses a static permittivity of 14.6 to 15.7 by axis, from our DFT code's perturbation theory with r²SCAN. That functional gives this crystal a direct gap of only 0.27 eV, so the permittivity is a rough one, from a coarse k-mesh that avoids the points of high symmetry. Of two sites it is on the one that is lowest at a charge of 0, by 0.04 eV in PBEsol. Its other charges were started only there, and on another site its levels may differ.", "A carrier is widely spread in the hybrid. In so small a cell its exchange with itself and the size correction then make its level too deep, so that isn't settled. In our tests such acceptors came out 0.15 to 0.35 eV deeper than measured.", "As the Fermi level rises through the gap, the defect's charge seems to go from 0 to −2. (0/−2) isn't settled, and came out 0.19 eV above the valence-band top and 0.32 eV below the conduction-band bottom. It takes more than one electron at once, but there the charge −1 lies 0.04 eV higher, so near that a negative U isn't shown. No positive state was found to be stable in the gap.", "Counting from the valence-band top, the study from r²SCAN's energies, in HSE06's gap of 0.6 eV, has (0/−1) shallow, about 0.022 eV from the valence-band top by a hydrogen-like model; (−1/−2) shallow, about 0.087 eV from the valence-band top by a hydrogen-like model.", "At a charge of 0, its 4 nearest Ge (at first 2.45 Å away) move about 0.4 Å inwards. At a charge of −2, its 4 nearest Ge (at first 2.45 Å away) move about 0.45 Å inwards.", "At a charge of 0 a carrier has a wide orbital, which in so small a cell gains up to 0.11 eV too much by exchange with itself, so it may be bound that much less.", "The remaining notes are on the crystal's structure and ground state.", "Another structure of this formula, a measured one (COD 9011999) in space group Fd-3m, lies 7 meV per atom below the crystal.", "In r²SCAN, a gap as narrow as this crystal's is often half the real one, or less."]}, "run_times": {"this_property": ["Our DFT code, r²SCAN DFPT permittivity and Born charges with their ground state (8 atoms, 243 k-points, 1,296-point k-mesh for the density and further k-points of its own for the field's response): 1.7 min on 16 vCPUs (AMD EPYC).", "Our DFT code, RPA@r²SCAN dielectric matrix at one q-point with its ground state (8 atoms, 4 k-points, 761 empty bands, 150 eV screening cutoff): 12 s on 16 vCPUs (AMD EPYC).", "Our DFT code, DD-RSH-CAM single point (8 atoms, 98 k-points): 32 s on 16 vCPUs (AMD EPYC).", "Our DFT code, DD-RSH-CAM's screened stand-in single point with band energies, 2 runs (8 atoms, 98 k-points): 44 s (bands at 1 k-point) and 75 s (bands at 3 k-points) on 16 vCPUs (AMD EPYC).", "Our DFT code, r²SCAN single point (8 atoms, 72 k-points): 5 s on 4 vCPUs (AMD EPYC).", "Our DFT code, HSE06 single point with band energies, 2 runs (8 atoms, 98 k-points): 35 s (bands at 1 k-point) and 49 s (bands at 3 k-points) on 16 vCPUs (AMD EPYC).", "Our DFT code, r²SCAN single point with band energies (8 atoms, 147 k-points, bands at 4 k-points): 6 s on 4 vCPUs (AMD EPYC).", "Our DFT code, r²SCAN DFPT permittivity and Born charges with their ground state (8 atoms, 72 k-points): 4.7 min on 4 vCPUs (AMD EPYC).", "Our DFT code, r²SCAN DFPT Γ-point phonons with their ground state (8 atoms, 72 k-points): 3.4 min on 16 vCPUs (AMD EPYC).", "pydefect, finite-size charge corrections, 24 runs: 2 to 4 s each on 4 vCPUs, summing to 69 s.", "Its runs, timed or not, include those on the perfect crystal, and the semilocal search for the defect's structures."]}}